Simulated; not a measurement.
{"formula": "LaSn2S4", "space_group": "Cmcm", "property": "electric field gradients and quadrupole couplings", "method": {"name": "r²SCAN+rVV10", "program": "dft", "known_error": "In our tests on 74 crystals, 83 quadrupole couplings of various elements lay typically 10% from the measured ones, and within 25% four times in five, though small ones can be far off."}, "notes": ["The gradients are for atoms at rest. Vzz is the tensor's principal value of largest size. A coupling is the size of eQVzz/h, for the isotope's tabulated quadrupole moment Q (Stone, IAEA, INDC(NDS)-0833, 2021). A site's number counts its element's sites in the structure's order.", "Spin–orbit coupling is left out, which can move the gradients at and beside Sn. In our tests it moved some heavy elements' by next to nothing, and Bi's in Bi₂Se₃ by over half."], "caution": "Some of these results are doubtful; see the notes after them.", "structure": {"cell": {"a": 3.976, "b": 12.841, "c": 13.305}, "sites": [["La", "4c", 0, 0.1134, 0.25], ["Sn", "8f", 0, 0.3686, 0.0644], ["S", "4a", 0, 0, 0], ["S", "4c", 0, 0.4544, 0.25], ["S", "8f", 0, 0.2767, 0.6216]], "relaxed_in": "r²SCAN+rVV10", "starting_structure": "a calculated one from the Alexandria database"}, "values": {"sites": {"La": {"Vzz_1e21_V_per_m2": 12.2, "asymmetry": 0.94, "Vzz_axis": "along c", "isotope": "139La", "quadrupole_coupling_size_MHz": 60.8, "highest_NQR_line_MHz": 11.8}, "Sn": {"Vzz_1e21_V_per_m2": -4.57, "asymmetry": 0.42}, "S1": {"Vzz_1e21_V_per_m2": -9.92, "asymmetry": 0.22, "isotope": "33S", "quadrupole_coupling_size_MHz": 16.7, "highest_NQR_line_MHz": 8.39}, "S2": {"Vzz_1e21_V_per_m2": 7.74, "asymmetry": 0.71, "isotope": "33S", "quadrupole_coupling_size_MHz": 13.0, "highest_NQR_line_MHz": 7.02}, "S3": {"Vzz_1e21_V_per_m2": -1.89, "asymmetry": 0.16, "isotope": "33S", "quadrupole_coupling_size_MHz": 3.17, "highest_NQR_line_MHz": 1.59}}}, "ground_state": {"method": "r²SCAN+rVV10", "program": "dft", "energy_above_hull_meV_per_atom": 126, "magnetic_order": "none"}, "notes_on_the_results": {"notes": ["At Sn, S1, S2 and S3, a coarser mesh of k-points may change the gradient by up to a quarter, or by 0.04 × 10²¹ V/m² where it is small.", "Where the asymmetry is near 1, Vzz's sign and axis say little."]}, "run_times": {"this_property": ["r²SCAN+rVV10 single point with electric field gradients, 2 runs (14 atoms): 13 s (324 k-points) and 15 s (576 k-points) on 16 vCPUs (AMD EPYC)."]}}